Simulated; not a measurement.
{"series": "Ions by the loss of X from MoCl3X2, in the gas", "what_changes": "the ligand X", "about": "These values are gathered from the members' own records, and the series may have further members that aren't given here. A pair of members is compared in the methods that have both. The methods disagree on it if two put it in opposite orders, each by more than any stated margin, and it's otherwise too close to tell if one is within that margin. Signs are counted likewise. A percentage is null where the mean size is within the margin. Agreement between methods doesn't show that they're right.", "quantities": [{"quantity": "the threshold at 0 K of dissociative attachment, with the electron on what is lost, in eV", "methods_and_checks": ["A threshold is the least energy that an electron has to bring for the parts at rest, with no barrier or resonance calculated, and a negative one means that the step gives out energy. Single points in PySCF, in a triple-zeta basis with diffuse functions (quadruple zeta for CCSD(T)), on ωB97X-D3(BJ) structures, with a shared spin–orbit shift and, unless the value is vertical, zero-point energy. A member may never have been made. Each ion has the lowest form that any start reached. Other isomers weren't searched for, and may lie lower. Thresholds of attachment aren't checked against measurements."], "members": [{"member": "e⁻ + MoH2Cl3 → MoHCl3 + H⁻ (X = H)", "ωB97M-V": 1.11, "PBE0-D3(BJ)": 1.24, "r²SCAN-D4": 1.21, "B2GP-PLYP-D3(BJ)": 1.35, "CCSD(T)": 1.2}, {"member": "e⁻ + MoF2Cl3 → MoFCl3 + F⁻ (X = F)", "ωB97M-V": 0.08, "PBE0-D3(BJ)": 0.21, "r²SCAN-D4": 0.53, "B2GP-PLYP-D3(BJ)": 0.2, "CCSD(T)": 0.18}, {"member": "e⁻ + MoCl3Br2 → MoCl3Br + Br⁻ (X = Br)", "ωB97M-V": -2.24, "PBE0-D3(BJ)": -1.99, "r²SCAN-D4": -1.85, "B2GP-PLYP-D3(BJ)": -1.72, "CCSD(T)": -1.99}], "agreement": {"margin": 0.05, "all methods": {"on_each_member's_sign": {"agree": 3, "disagree": 0}, "on_each_pair's_order": {"agree": 3, "disagree": 0}}, "PBE0-D3(BJ) against ωB97M-V": {"on_each_member's_sign": {"agree": 3, "disagree": 0}, "on_each_pair's_order": {"agree": 3, "disagree": 0}, "mean_difference": 0.17, "mean_absolute_difference_as_percent_of_the_mean_size": 14.9, "mean_absolute_difference_in_changes_between_members_as_percent_of_their_mean_size": 3.6}, "r²SCAN-D4 against ωB97M-V": {"on_each_member's_sign": {"agree": 3, "disagree": 0}, "on_each_pair's_order": {"agree": 3, "disagree": 0}, "mean_difference": 0.313, "mean_absolute_difference_as_percent_of_the_mean_size": 27.4, "mean_absolute_difference_in_changes_between_members_as_percent_of_their_mean_size": 10.4}, "B2GP-PLYP-D3(BJ) against ωB97M-V": {"on_each_member's_sign": {"agree": 3, "disagree": 0}, "on_each_pair's_order": {"agree": 3, "disagree": 0}, "mean_difference": 0.293, "mean_absolute_difference_as_percent_of_the_mean_size": 25.7, "mean_absolute_difference_in_changes_between_members_as_percent_of_their_mean_size": 11.9}, "CCSD(T) against ωB97M-V": {"on_each_member's_sign": {"agree": 3, "disagree": 0}, "on_each_pair's_order": {"agree": 3, "disagree": 0}, "mean_difference": 0.147, "mean_absolute_difference_as_percent_of_the_mean_size": 12.8, "mean_absolute_difference_in_changes_between_members_as_percent_of_their_mean_size": 4.8}}}, {"quantity": "the threshold at 0 K of dissociative ionisation, in eV", "methods_and_checks": ["A threshold is the least energy that an electron has to bring for the parts at rest, with no barrier or resonance calculated, and a negative one means that the step gives out energy. Single points in PySCF, in a triple-zeta basis with diffuse functions (quadruple zeta for CCSD(T)), on ωB97X-D3(BJ) structures, with a shared spin–orbit shift and, unless the value is vertical, zero-point energy. A member may never have been made. Each ion has the lowest form that any start reached. Other isomers weren't searched for, and may lie lower. The check that follows covers only the members that are marked as within it. On 16 measured thresholds of dissociative ionisation (of halomethanes, three hydrides and three carbonyls), ωB97M-V is off by a mean of 0.25 eV (2.1%), which passes the limit of 3% that was set beforehand, as do its trends."], "members": [{"member": "e⁻ + MoH2Cl3 → MoHCl3⁺ + H + 2 e⁻ (X = H)", "ωB97M-V": 10.9, "PBE0-D3(BJ)": 10.73, "r²SCAN-D4": 10.64, "B2GP-PLYP-D3(BJ)": 10.61, "CCSD(T)": 10.8}, {"member": "e⁻ + MoF2Cl3 → MoFCl3⁺ + F + 2 e⁻ (X = F)", "ωB97M-V": 12.52, "PBE0-D3(BJ)": 12.38, "r²SCAN-D4": 12.55, "B2GP-PLYP-D3(BJ)": 12.35, "CCSD(T)": 12.48}, {"member": "e⁻ + MoCl3Br2 → MoCl3Br⁺ + Br + 2 e⁻ (X = Br)", "ωB97M-V": 9.86, "PBE0-D3(BJ)": 9.96, "r²SCAN-D4": 9.97, "B2GP-PLYP-D3(BJ)": 9.98, "CCSD(T)": 9.94}], "agreement": {"margin": 0.05, "all methods": {"on_each_member's_sign": {"agree": 3, "disagree": 0}, "on_each_pair's_order": {"agree": 3, "disagree": 0}}, "PBE0-D3(BJ) against ωB97M-V": {"on_each_member's_sign": {"agree": 3, "disagree": 0}, "on_each_pair's_order": {"agree": 3, "disagree": 0}, "mean_difference": -0.07, "mean_absolute_difference_as_percent_of_the_mean_size": 1.2, "mean_absolute_difference_in_changes_between_members_as_percent_of_their_mean_size": 10.2}, "r²SCAN-D4 against ωB97M-V": {"on_each_member's_sign": {"agree": 3, "disagree": 0}, "on_each_pair's_order": {"agree": 3, "disagree": 0}, "mean_difference": -0.04, "mean_absolute_difference_as_percent_of_the_mean_size": 1.2, "mean_absolute_difference_in_changes_between_members_as_percent_of_their_mean_size": 13.9}, "B2GP-PLYP-D3(BJ) against ωB97M-V": {"on_each_member's_sign": {"agree": 3, "disagree": 0}, "on_each_pair's_order": {"agree": 3, "disagree": 0}, "mean_difference": -0.113, "mean_absolute_difference_as_percent_of_the_mean_size": 1.7, "mean_absolute_difference_in_changes_between_members_as_percent_of_their_mean_size": 15.4}, "CCSD(T) against ωB97M-V": {"on_each_member's_sign": {"agree": 3, "disagree": 0}, "on_each_pair's_order": {"agree": 3, "disagree": 0}, "mean_difference": -0.02, "mean_absolute_difference_as_percent_of_the_mean_size": 0.7, "mean_absolute_difference_in_changes_between_members_as_percent_of_their_mean_size": 6.8}}}, {"quantity": "the threshold at 0 K of dissociative attachment, with the electron on what remains, in eV", "methods_and_checks": ["A threshold is the least energy that an electron has to bring for the parts at rest, with no barrier or resonance calculated, and a negative one means that the step gives out energy. Single points in PySCF, in a triple-zeta basis with diffuse functions (quadruple zeta for CCSD(T)), on ωB97X-D3(BJ) structures, with a shared spin–orbit shift and, unless the value is vertical, zero-point energy. A member may never have been made. Each ion has the lowest form that any start reached. Other isomers weren't searched for, and may lie lower. Thresholds of attachment aren't checked against measurements."], "members": [{"member": "e⁻ + MoH2Cl3 → MoHCl3⁻ + H (X = H)", "ωB97M-V": -0.7, "PBE0-D3(BJ)": -0.58, "r²SCAN-D4": -0.39, "B2GP-PLYP-D3(BJ)": -0.51, "CCSD(T)": -0.56}, {"member": "e⁻ + MoF2Cl3 → MoFCl3⁻ + F (X = F)", "note": "CCSD(T) is unsure, since its triples move it by 0.82 eV for this value.", "ωB97M-V": 0.65, "PBE0-D3(BJ)": 0.88, "r²SCAN-D4": 1.41, "B2GP-PLYP-D3(BJ)": 1.0, "CCSD(T)": 0.83}, {"member": "e⁻ + MoCl3Br2 → MoCl3Br⁻ + Br (X = Br)", "note": "ωB97M-V is 0.39 eV from CCSD(T) for this value, so the main value is unsure. CCSD(T) is unsure, since its triples move it by 0.90 eV for this value.", "ωB97M-V": -1.97, "PBE0-D3(BJ)": -1.44, "r²SCAN-D4": -1.07, "B2GP-PLYP-D3(BJ)": -1.14, "CCSD(T)": -1.57}], "agreement": {"margin": 0.05, "all methods": {"on_each_member's_sign": {"agree": 3, "disagree": 0}, "on_each_pair's_order": {"agree": 3, "disagree": 0}}, "PBE0-D3(BJ) against ωB97M-V": {"on_each_member's_sign": {"agree": 3, "disagree": 0}, "on_each_pair's_order": {"agree": 3, "disagree": 0}, "mean_difference": 0.293, "mean_absolute_difference_as_percent_of_the_mean_size": 26.5, "mean_absolute_difference_in_changes_between_members_as_percent_of_their_mean_size": 15.6}, "r²SCAN-D4 against ωB97M-V": {"on_each_member's_sign": {"agree": 3, "disagree": 0}, "on_each_pair's_order": {"agree": 3, "disagree": 0}, "mean_difference": 0.657, "mean_absolute_difference_as_percent_of_the_mean_size": 59.3, "mean_absolute_difference_in_changes_between_members_as_percent_of_their_mean_size": 22.5}, "B2GP-PLYP-D3(BJ) against ωB97M-V": {"on_each_member's_sign": {"agree": 3, "disagree": 0}, "on_each_pair's_order": {"agree": 3, "disagree": 0}, "mean_difference": 0.457, "mean_absolute_difference_as_percent_of_the_mean_size": 41.3, "mean_absolute_difference_in_changes_between_members_as_percent_of_their_mean_size": 24.4}, "CCSD(T) against ωB97M-V": {"on_each_member's_sign": {"agree": 3, "disagree": 0}, "on_each_pair's_order": {"agree": 3, "disagree": 0}, "mean_difference": 0.24, "mean_absolute_difference_as_percent_of_the_mean_size": 21.7, "mean_absolute_difference_in_changes_between_members_as_percent_of_their_mean_size": 9.9}}}]}